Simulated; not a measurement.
{"formula": "RaB2H6", "space_group": "R3m", "property": "relaxed structure and formation energy", "method": {"name": "r²SCAN+rVV10", "program": "dft", "known_error": "On layered crystals in our tests, it missed measured formation enthalpies by 0.08 eV per atom and volumes by 1.9% on average."}, "notes": ["The values with spin–orbit coupling rest on a further run, with no atom moved. All the others leave it out.", "The hull is built from a list of measured and predicted phases of these elements, in the same method. Most of those were relaxed by a learned potential and then loosely by DFT, which in a few left the potential's cell as it was.", "The formation energy leaves out zero-point energy, which matters with so much hydrogen.", "A label such as B1 counts that element's sites, in the structure's order.", "The formation energy is relative to bcc Ra, α-rhombohedral B and H₂ molecules.", "Our list of phases has no other structure of this formula, so none was compared.", "Nearly all the compounds of Ra from which the hull is built are copies of like elements' compounds, so a missing competing phase is likelier than usual.", "Radium has no stable isotope, so this crystal is radioactive.", "The gap in r²SCAN+rVV10 is typically 20 to 30% too narrow, by our tests."], "structure": {"cell": {"a": 5.067, "c": 14.058}, "sites": [["Ra", "3a", 0, 0, 0], ["B", "3a", 0, 0, 0.2583], ["B", "3a", 0, 0, 0.3859], ["H", "9b", 0.129, 0.871, 0.4214], ["H", "9b", 0.1296, 0.8704, 0.2245]], "relaxed_in": "r²SCAN+rVV10", "before_relaxation": {"source": "a guess, made by putting other elements into another crystal's structure, with its cell estimated from like compounds, by learned potentials and a fit to DFT's volumes", "space_group": "R3m", "cell": {"a": 5.252, "c": 15.074}, "sites": [["Ra", "3a", 0, 0, 0], ["B", "3a", 0, 0, 0.2689], ["B", "3a", 0, 0, 0.3897], ["H", "9b", 0.1244, 0.8756, 0.4221], ["H", "9b", 0.1248, 0.8752, 0.2367]]}}, "values": {"formation_energy_eV_per_atom": -0.431, "energy_above_hull_meV_per_atom": 32, "cohesive_energy_eV_per_atom": 3.57, "band_gap_eV": 4.03, "gap_is_direct": false, "least_direct_gap_eV": 4.12, "density_g_per_cm3": 4.04, "volume_Å3_per_atom": 11.58, "magnetic_order": "none", "formation_energy_with_spin_orbit_eV_per_atom": -0.429, "band_gap_with_spin_orbit_eV": 3.98, "least_direct_gap_with_spin_orbit_eV": 4.13, "dimensions_of_bonding": 2, "is_polar": true, "nearest_neighbours_Å": {"B–H": 1.23, "Ra–H": 2.84}, "neighbours": {"Ra": "15 H (6 at 2.84, 6 at 2.98 and 3 at 3.35 Å)", "B1": "3 H at 1.23 Å and 1 B at 1.79 Å", "B2": "3 H at 1.24 Å and 1 B at 1.79 Å", "H1": "1 B at 1.24 Å and 2 Ra at 2.84 Å", "H2": "1 B at 1.23 Å and 3 Ra (2 at 2.98 and 1 at 3.35 Å)"}, "shortest_distances_of_other_pairs_Å": {"Ra–B": 3.02}, "lowest_mixture_of_other_formulas": [{"formula": "Ra(BH4)2", "space_group": "Pbcn", "share_of_atoms": 0.856, "formation_energy_eV_per_atom": -0.459, "structure_is_by_analogy": true}, {"formula": "RaB6", "space_group": "Pm-3m", "share_of_atoms": 0.078, "formation_energy_eV_per_atom": -0.422, "structure_is_by_analogy": true}, {"formula": "RaH2", "space_group": "Pnma", "share_of_atoms": 0.067, "formation_energy_eV_per_atom": -0.56, "structure_is_by_analogy": true}], "energy_above_that_mixture_meV_per_atom": 32}, "notes_on_the_results": {"notes": ["DFT reaches this structure both by itself and after a learned potential has taken the relaxation's first steps. No distortion of lower symmetry was looked for, except any that an order of spins or orbitals brings, so the crystal may be unstable against one.", "Through its 15 H, Ra shares a face with 1 B, and edges with 12 Ra and 6 B. Through its 3 H, B1 shares a face with 1 Ra, and edges with 3 Ra. Through its 3 H, B2 shares edges with 3 Ra.", "The strongest bonds, judged by their lengths, form layers, and the shortest contact between those is H–H at 2.48 Å. Between atoms other than H it is Ra–B at 3.63 Å.", "The relaxed crystal is itself among the listed phases, one built by analogy with a form of BaB₂H₆.", "No moments survive from a start with parallel spins.", "The band gap is indirect, from the zone-boundary point k = (0, 0, 1.5) to a point near k = (0.32, 0.36, 0.53). The least direct gap lies at the zone-boundary point k = (0, 0, 1.5). Here k is in the reciprocal axes of the conventional cell."]}, "run_times": {"relaxation_and_ground_state": ["The learned potential PET-MAD, first guess at the structure, which DFT may not use (9 atoms): 11 s on 4 vCPUs (Intel Xeon).", "r²SCAN+rVV10 single point, 3 runs (9 atoms): from 12 s (4×4×4 k-mesh) to 41 s (108 k-points, spin-polarised) on 4 vCPUs, summing to 75 s.", "r²SCAN+rVV10 relaxation, 3 runs (9 atoms): from 34 s (4×4×4 k-mesh, 4 steps) to 2.5 min (108 k-points, 13 steps) on 4 vCPUs (Intel Xeon), summing to 4.0 min.", "r²SCAN+rVV10 relaxation (9 atoms, 432 k-points, 2 steps): 6 s on 16 vCPUs (AMD EPYC).", "r²SCAN+rVV10 single point with band energies, 3 runs (9 atoms, 108 k-points): from 17 s (bands at 15 k-points) to 21 s (bands at 67 k-points) on 4 vCPUs (Intel Xeon), summing to 58 s.", "r²SCAN+rVV10+SOC single point with band energies (9 atoms, 4×4×4 k-mesh, bands at 10 k-points): 25 s on 4 vCPUs (Intel Xeon).", "Together these used 29 vCPU-minutes."]}}